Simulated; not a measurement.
{"material": "Pt₃Sn(111) on Al₂O₃(01−12) (corundum structure)", "family": "metal films on oxides and halides", "design": {"metal": "Pt3Sn(111)", "substrate": "Al2O3(01-12)"}, "interface": "Pt₃Sn(111) on Al₂O₃(01−12) (corundum structure)", "metal_structure": "L1₂", "model": "A clean film on a clean face, at 0 K. It is strained to a common cell with at least six of its atoms to a layer, and never to a smaller one or a multiple of that, even where the two lattices match, so it usually meets the face at many different sites. The work of adhesion is the work to part them, or twice the metal's surface energy if that is less. The contact angle follows from it by the Young–Dupré equation.", "method": "r²SCAN+rVV10 with PAW at 450 eV, in the DFT code. The learned potential PET-MAD searched for the face's reconstruction and the film's placing, and DFT relaxed the lowest that it found, with the ceramic's lower half held and the film's outer layers rigid. There is no dipole correction. Each material's crystal and surface energy, and an insulator's band edges, were calculated once beforehand, and aren't among this design's timed runs.", "check_against_measurements": {"summary": "The work of adhesion was compared with published wetting, mostly read at second hand (Harding 1970, Ogino 1973, Li 1992, Gladkikh 2015, and others). Nearly all is of liquid drops, whose works were divided by 0.78, the median ratio of the liquids' measured tensions to the calculated surface energies. On 46 pairs, changes were 0.73 J/m² off, against 0.84 for predicting none, but changes of substrate alone were no better than predicting none, and Fe, Co and Ni on silica came out about 1 J/m² too low. So the least change is supported only for a change of metal. A single contact angle, fitted to all pairs, does better, at 0.60. Pairs that reacted in the laboratory were left out, though some are allowed here, such as Ti on MgO. The angle was not scored, and the height and the barrier are unchecked. Three pairs that were found later, on Y₂O₃ and BaTiO₃, were missed by 0.4 to 0.6 J/m², and leave those figures nearly as they are. Only 16 of the listed crystals were compared, so the rest are unchecked, as are films of Sb, Bi and compounds.", "properties": {"work of adhesion": {"bar": "missed, with an error in a change of 0.73 J/m² where at most 0.45 was allowed, and 73% of signs right where 80% were needed", "least_change_taken_as_resolved": "0.8 J/m²"}}, "failed": {"a work of adhesion's change between two substrates": "an error in a change of 0.68 J/m², against a bar of 0.45 and 0.60 for predicting no change"}}, "warnings": ["The film is perfectly ordered, and none of its elements is let gather at a face. Its contact angle is only formal."], "work_of_adhesion_J_per_m2": 1.23, "work_to_part_J_per_m2": 1.23, "work_to_part_before_sides_relax_J_per_m2": 1.83, "work_to_part_by_PET_MAD_J_per_m2": 0.66, "given_back_as_sides_relax_J_per_m2": {"film": 0.21, "ceramic": 0.39}, "contact_angle_degrees": 106, "metal_surface_energy_J_per_m2": 1.71, "ceramic_surface_energy_mean_of_both_faces_J_per_m2": 2.17, "first_layer_above_highest_ceramic_atom_angstrom": 2.16, "first_layer_to_nearest_ceramic_atom": {"Pt–O": {"least_angstrom": 2.17, "mean_angstrom": 2.65, "film_atoms": 15, "film_atoms_near_the_least": 7, "near_means_within_angstrom": 0.35}, "Pt–Al": {"least_angstrom": 2.63, "mean_angstrom": 2.81, "film_atoms": 15, "film_atoms_near_the_least": 12, "near_means_within_angstrom": 0.35}, "Sn–O": {"least_angstrom": 2.17, "mean_angstrom": 2.54, "film_atoms": 5, "film_atoms_near_the_least": 3, "near_means_within_angstrom": 0.35}, "Sn–Al": {"least_angstrom": 2.92, "mean_angstrom": 3.07, "film_atoms": 5, "film_atoms_near_the_least": 5, "near_means_within_angstrom": 0.35}}, "in_the_top_angstrom_of_a_cell_of_the_bare_face": "4 O and 2 Al", "area_angstrom2": 146.0, "film_principal_strains": [0.0427, 0.0057], "angle_as_laid_between_film_shortest_in_plane_bond_and_face_shortest_repeat_degrees": 0.0, "k_mesh": [3, 2, 1], "electron_barrier_with_HSE06_edges_eV": 4.5, "ceramic_HSE06_gap_on_its_mesh_eV": 8.16, "barrier_range_over_the_middle_atoms_eV": 0.26, "barrier_definition": "The bulk's HSE06 conduction edge, lined up on the electrostatic potential at the slab's middle atoms, less the slab's r²SCAN+rVV10 Fermi level. The range is the span of those atoms' line-ups. That span is between single sites of a thin, relaxed slab, and isn't the mean's error. In 173 test designs the innermost atoms alone moved the mean by at most about 0.25 eV.", "bulk_HSE06_and_r2SCAN_edges_seconds_on_16_CPUs": 27, "crystals": ["Pt₃Sn is indexed in Pm-3m, with a = 4.010 Å, as DFT relaxed it. It started from the Crystallography Open Database's entry 1523555, which PET-MAD relaxed first."], "structure_relaxed_by_PET_MAD": {"cell_angstrom": [[0.0, 10.241, 0.0], [-14.256, -5.12, 0.0], [0.0, 0.0, 29.111]], "elements": ["O", "O", "O", "O", "O", "O", "O", "O", "O", "O", "O", "O", "Al", "Al", "Al", "Al", "Al", "Al", "Al", "Al", "Al", "Al", "Al", "Al", "O", "O", "O", "O", "O", "O", "O", "O", "O", "O", "O", "O", "Al", "Al", "Al", "Al", "Al", "Al", "Al", "Al", "Al", "Al", "Al", "Al", "O", "O", "O", "O", "O", "O", "O", "O", "O", "O", "O", "O", "O", "O", "O", "O", "O", "O", "O", "O", "O", "O", "O", "O", "Al", "Al", "Al", "Al", "Al", "Al", "Al", "Al", "Al", "Al", "Al", "Al", "O", "O", "O", "O", "O", "O", "O", "O", "O", "O", "O", "O", "Al", "Al", "Al", "Al", "Al", "Al", "Al", "Al", "Al", "Al", "Al", "Al", "O", "O", "O", "O", "O", "O", "O", "O", "O", "O", "O", "O", "O", "O", "O", "O", "O", "O", "O", "O", "O", "O", "O", "O", "Al", "Al", "Al", "Al", "Al", "Al", "Al", "Al", "Al", "Al", "Al", "Al", "O", "O", "O", "O", "O", "O", "O", "O", "O", "O", "O", "O", "Al", "Al", "Al", "Al", "Al", "Al", "Al", "Al", "Al", "Al", "Al", "Al", "O", "O", "O", "O", "O", "O", "O", "O", "O", "O", "O", "O", "Pt", "Pt", "Pt", "Pt", "Pt", "Pt", "Pt", "Pt", "Pt", "Pt", "Pt", "Pt", "Pt", "Pt", "Pt", "Sn", "Sn", "Sn", "Sn", "Sn", "Pt", "Pt", "Pt", "Pt", "Pt", "Pt", "Pt", "Pt", "Pt", "Pt", "Pt", "Pt", "Pt", "Pt", "Pt", "Sn", "Sn", "Sn", "Sn", "Sn", "Pt", "Pt", "Pt", "Pt", "Pt", "Pt", "Pt", "Pt", "Pt", "Pt", "Pt", "Pt", "Pt", "Pt", "Pt", "Sn", "Sn", "Sn", "Sn", "Sn", "Pt", "Pt", "Pt", "Pt", "Pt", "Pt", "Pt", "Pt", "Pt", "Pt", "Pt", "Pt", "Pt", "Pt", "Pt", "Sn", "Sn", "Sn", "Sn", "Sn"], "positions_angstrom": [[-7.894, 4.013, 5.5], [-7.894, -1.108, 5.5], [-3.142, 4.013, 5.5], [-3.142, -1.108, 5.5], [-12.646, -1.108, 5.5], [-12.646, 4.013, 5.5], [-8.739, 1.453, 5.5], [-8.739, 6.573, 5.5], [-3.987, 1.453, 5.5], [-3.987, 6.573, 5.5], [-13.491, -3.668, 5.5], [-13.491, 1.453, 5.5], [-7.263, 0.559, 5.905], [-7.263, 5.68, 5.905], [-2.511, 0.559, 5.905], [-2.511, 5.68, 5.905], [-12.015, 5.68, 5.905], [-12.015, 0.559, 5.905], [-9.37, 3.12, 5.905], [-9.37, -2.001, 5.905], [-4.618, 3.12, 5.905], [-4.618, 8.24, 5.905], [-14.122, -2.001, 5.905], [-14.122, 3.12, 5.905], [-5.682, 4.595, 6.42], [-5.682, -0.525, 6.42], [-0.93, 4.595, 6.42], [-0.93, 9.716, 6.42], [-10.434, -0.525, 6.42], [-10.434, 4.595, 6.42], [-6.199, 2.035, 6.42], [-6.199, 7.155, 6.42], [-1.447, 2.035, 6.42], [-1.447, 7.155, 6.42], [-10.951, -3.086, 6.42], [-10.951, 2.035, 6.42], [-7.113, 3.477, 7.186], [-7.113, -1.644, 7.186], [-2.361, 3.477, 7.186], [-2.361, 8.597, 7.186], [-11.865, -1.644, 7.186], [-11.865, 3.477, 7.186], [-9.52, 0.916, 7.186], [-9.52, 6.037, 7.186], [-4.768, 0.916, 7.186], [-4.768, 6.037, 7.186], [-0.016, 0.916, 7.186], [-0.016, 6.037, 7.186], [-7.862, 0.176, 7.635], [-7.862, 5.297, 7.635], [-3.11, 0.176, 7.635], [-3.11, 5.297, 7.635], [-12.614, 5.297, 7.635], [-12.614, 0.176, 7.635], [-8.772, 2.736, 7.635], [-8.772, -2.384, 7.635], [-4.019, 2.736, 7.635], [-4.019, 7.857, 7.635], [-13.524, -2.384, 7.635], [-13.524, 2.736, 7.635], [-5.49, 1.002, 8.912], [-5.49, 6.122, 8.912], [-0.738, 1.002, 8.912], [-0.738, 6.122, 8.912], [-10.242, 6.122, 8.912], [-10.242, 1.002, 8.912], [-6.391, 3.562, 8.912], [-6.391, -1.558, 8.912], [-1.639, 3.562, 8.912], [-1.639, 8.683, 8.912], [-11.143, -1.558, 8.912], [-11.143, 3.562, 8.912], [-9.502, 2.791, 9.304], [-9.502, -2.33, 9.304], [-4.75, 2.791, 9.304], [-4.75, 7.911, 9.304], [-14.254, -2.33, 9.304], [-14.254, 2.791, 9.304], [-7.13, 0.23, 9.304], [-7.13, 5.351, 9.304], [-2.378, 0.23, 9.304], [-2.378, 5.351, 9.304], [-11.882, 5.351, 9.304], [-11.882, 0.23, 9.304], [-8.048, 1.672, 9.998], [-8.048, 6.793, 9.998], [-3.296, 1.672, 9.998], [-3.296, 6.793, 9.998], [-12.8, -3.448, 9.998], [-12.8, 1.672, 9.998], [-8.584, 4.233, 9.998], [-8.584, -0.888, 9.998], [-3.832, 4.233, 9.998], [-3.832, -0.888, 9.998], [-13.336, -0.888, 9.998], [-13.336, 4.233, 9.998], [-9.504, 0.555, 10.686], [-9.504, 5.675, 10.687], [-4.75, 0.559, 10.721], [-4.746, 5.676, 10.701], [-14.257, -4.564, 10.715], [-14.259, 0.554, 10.681], [-7.127, 3.112, 10.708], [-7.129, -2.003, 10.701], [-2.382, 3.108, 10.721], [-2.384, 8.241, 10.711], [-11.884, -2.014, 10.693], [-11.882, 3.12, 10.691], [-5.481, 2.346, 11.095], [-5.48, 7.468, 11.083], [-0.736, 2.339, 11.093], [-0.737, 7.47, 11.076], [-10.234, -2.776, 11.063], [-10.237, 2.355, 11.053], [-6.385, 4.899, 11.084], [-6.395, -0.211, 11.083], [-1.637, 4.893, 11.085], [-1.649, -0.213, 11.091], [-11.146, -0.22, 11.049], [-11.152, 4.913, 11.062], [-7.842, 3.183, 12.409], [-7.843, -1.919, 12.39], [-3.091, 3.175, 12.437], [-3.093, 8.308, 12.416], [-12.613, -1.942, 12.382], [-12.603, 3.204, 12.386], [-8.792, 0.64, 12.378], [-8.765, 5.739, 12.36], [-4.048, 0.624, 12.435], [-4.006, 5.734, 12.388], [-13.544, -4.498, 12.422], [-13.523, 0.632, 12.355], [-7.128, 4.978, 12.794], [-7.166, -0.131, 12.793], [-2.355, 4.949, 12.804], [-2.383, -0.13, 12.817], [-11.884, -0.158, 12.74], [-11.885, 4.998, 12.775], [-9.505, 2.444, 12.752], [-9.486, -2.671, 12.761], [-4.763, 2.426, 12.827], [-4.76, 7.589, 12.794], [0.011, 2.415, 12.812], [0.014, 7.588, 12.77], [-5.693, 3.866, 13.597], [-5.723, -1.26, 13.568], [-0.908, 3.859, 13.598], [-0.922, 8.977, 13.562], [-10.443, -1.255, 13.474], [-10.423, 3.886, 13.494], [-6.243, 1.302, 13.586], [-6.194, 6.412, 13.551], [-1.43, 1.293, 13.6], [-1.415, 6.396, 13.544], [-10.95, -3.82, 13.526], [-10.982, 1.307, 13.446], [-7.246, 2.762, 14.256], [-7.19, -2.349, 14.239], [-2.4, 2.753, 14.322], [-2.369, 7.861, 14.236], [-11.86, -2.313, 14.23], [-11.871, 2.768, 14.175], [-9.561, 0.246, 14.14], [-9.451, 5.373, 14.103], [-4.783, 0.204, 14.252], [-4.688, 5.358, 14.094], [-14.198, -4.925, 14.264], [-14.143, 0.237, 14.064], [-7.938, 4.48, 14.521], [-7.991, -0.617, 14.507], [-3.163, 4.48, 14.539], [-3.155, -0.643, 14.526], [-12.607, -0.622, 14.482], [-12.574, 4.48, 14.522], [-8.863, 1.939, 14.511], [-8.777, 7.055, 14.444], [-4.016, 1.91, 14.552], [-3.989, 7.047, 14.484], [-13.415, -3.215, 14.531], [-13.442, 1.916, 14.485], [-1.628, 17.579, 16.741], [-13.191, 7.175, 16.712], [-7.168, 7.323, 16.836], [-4.471, 12.453, 16.712], [-10.313, 12.764, 16.45], [-4.359, 7.039, 16.687], [-1.662, 12.324, 16.786], [-10.248, 7.341, 16.66], [-7.24, 12.401, 16.88], [-13.105, 12.141, 16.712], [-2.754, 14.979, 16.738], [-0.216, 9.8, 16.824], [-8.713, 15.074, 16.725], [-5.579, 9.887, 16.762], [-10.922, 10.109, 16.503], [-2.888, 9.802, 16.703], [-0.064, 14.805, 16.937], [-8.342, 9.737, 16.742], [-5.873, 14.913, 16.873], [-11.588, 4.882, 16.659], [-1.499, 10.661, 19.115], [-12.819, 10.607, 19.013], [-7.181, 10.603, 19.069], [-4.355, 15.826, 19.032], [-10.037, 5.538, 19.008], [-4.306, 10.725, 19.071], [-1.507, 15.796, 19.057], [-10.013, 10.725, 19.012], [-7.216, 5.53, 19.077], [-12.875, 5.54, 19.022], [-2.975, 8.142, 19.039], [-0.042, 13.174, 19.105], [-8.697, 8.112, 19.059], [-5.719, 13.219, 19.062], [-11.508, 13.234, 18.886], [-2.94, 13.274, 18.966], [-0.057, 8.046, 19.007], [-8.703, 13.25, 18.97], [-5.743, 8.105, 18.967], [-11.494, 8.125, 18.864], [-4.337, 8.983, 21.296], [-1.485, 14.104, 21.296], [-10.039, 8.983, 21.296], [-7.188, 14.104, 21.296], [-12.89, 3.862, 21.296], [-1.485, 8.983, 21.296], [-12.89, 8.983, 21.296], [-7.188, 8.983, 21.296], [-4.336, 14.103, 21.296], [-10.039, 14.103, 21.296], [-2.911, 11.543, 21.296], [-0.06, 16.664, 21.296], [-8.613, 11.543, 21.296], [-5.762, 6.423, 21.296], [-11.465, 6.423, 21.296], [-2.911, 16.664, 21.296], [-0.06, 11.543, 21.296], [-8.613, 6.423, 21.296], [-5.762, 11.543, 21.296], [-11.465, 11.543, 21.296], [-1.485, 17.517, 23.611], [-12.89, 7.276, 23.611], [-7.188, 7.276, 23.611], [-4.336, 12.397, 23.611], [-10.039, 12.397, 23.611], [-4.336, 7.276, 23.611], [-1.485, 12.397, 23.611], [-10.039, 7.276, 23.611], [-7.188, 12.397, 23.611], [-12.89, 12.397, 23.611], [-2.911, 14.957, 23.611], [-0.06, 9.836, 23.611], [-8.613, 14.957, 23.611], [-5.762, 9.836, 23.611], [-11.465, 9.836, 23.611], [-2.911, 9.836, 23.611], [-0.06, 14.957, 23.611], [-8.613, 9.836, 23.611], [-5.762, 14.957, 23.611], [-11.465, 4.716, 23.611]]}, "structure_relaxed_by_DFT": {"cell_angstrom": [[0.0, 10.241, 0.0], [-14.256, -5.12, 0.0], [0.0, 0.0, 29.111]], "elements": ["O", "O", "O", "O", "O", "O", "O", "O", "O", "O", "O", "O", "Al", "Al", "Al", "Al", "Al", "Al", "Al", "Al", "Al", "Al", "Al", "Al", "O", "O", "O", "O", "O", "O", "O", "O", "O", "O", "O", "O", "Al", "Al", "Al", "Al", "Al", "Al", "Al", "Al", "Al", "Al", "Al", "Al", "O", "O", "O", "O", "O", "O", "O", "O", "O", "O", "O", "O", "O", "O", "O", "O", "O", "O", "O", "O", "O", "O", "O", "O", "Al", "Al", "Al", "Al", "Al", "Al", "Al", "Al", "Al", "Al", "Al", "Al", "O", "O", "O", "O", "O", "O", "O", "O", "O", "O", "O", "O", "Al", "Al", "Al", "Al", "Al", "Al", "Al", "Al", "Al", "Al", "Al", "Al", "O", "O", "O", "O", "O", "O", "O", "O", "O", "O", "O", "O", "O", "O", "O", "O", "O", "O", "O", "O", "O", "O", "O", "O", "Al", "Al", "Al", "Al", "Al", "Al", "Al", "Al", "Al", "Al", "Al", "Al", "O", "O", "O", "O", "O", "O", "O", "O", "O", "O", "O", "O", "Al", "Al", "Al", "Al", "Al", "Al", "Al", "Al", "Al", "Al", "Al", "Al", "O", "O", "O", "O", "O", "O", "O", "O", "O", "O", "O", "O", "Pt", "Pt", "Pt", "Pt", "Pt", "Pt", "Pt", "Pt", "Pt", "Pt", "Pt", "Pt", "Pt", "Pt", "Pt", "Sn", "Sn", "Sn", "Sn", "Sn", "Pt", "Pt", "Pt", "Pt", "Pt", "Pt", "Pt", "Pt", "Pt", "Pt", "Pt", "Pt", "Pt", "Pt", "Pt", "Sn", "Sn", "Sn", "Sn", "Sn", "Pt", "Pt", "Pt", "Pt", "Pt", "Pt", "Pt", "Pt", "Pt", "Pt", "Pt", "Pt", "Pt", "Pt", "Pt", "Sn", "Sn", "Sn", "Sn", "Sn", "Pt", "Pt", "Pt", "Pt", "Pt", "Pt", "Pt", "Pt", "Pt", "Pt", "Pt", "Pt", "Pt", "Pt", "Pt", "Sn", "Sn", "Sn", "Sn", "Sn"], "positions_angstrom": [[-7.894, 4.013, 5.5], [-7.894, -1.108, 5.5], [-3.142, 4.013, 5.5], [-3.142, -1.108, 5.5], [-12.646, -1.108, 5.5], [-12.646, 4.013, 5.5], [-8.739, 1.453, 5.5], [-8.739, 6.573, 5.5], [-3.987, 1.453, 5.5], [-3.987, 6.573, 5.5], [-13.491, -3.668, 5.5], [-13.491, 1.453, 5.5], [-7.263, 0.559, 5.905], [-7.263, 5.68, 5.905], [-2.511, 0.559, 5.905], [-2.511, 5.68, 5.905], [-12.015, 5.68, 5.905], [-12.015, 0.559, 5.905], [-9.37, 3.12, 5.905], [-9.37, -2.001, 5.905], [-4.618, 3.12, 5.905], [-4.618, 8.24, 5.905], [-14.122, -2.001, 5.905], [-14.122, 3.12, 5.905], [-5.682, 4.595, 6.42], [-5.682, -0.525, 6.42], [-0.93, 4.595, 6.42], [-0.93, 9.716, 6.42], [-10.434, -0.525, 6.42], [-10.434, 4.595, 6.42], [-6.199, 2.035, 6.42], [-6.199, 7.155, 6.42], [-1.447, 2.035, 6.42], [-1.447, 7.155, 6.42], [-10.951, -3.086, 6.42], [-10.951, 2.035, 6.42], [-7.113, 3.477, 7.186], [-7.113, -1.644, 7.186], [-2.361, 3.477, 7.186], [-2.361, 8.597, 7.186], [-11.865, -1.644, 7.186], [-11.865, 3.477, 7.186], [-9.52, 0.916, 7.186], [-9.52, 6.037, 7.186], [-4.768, 0.916, 7.186], [-4.768, 6.037, 7.186], [-0.016, 0.916, 7.186], [-0.016, 6.037, 7.186], [-7.862, 0.176, 7.635], [-7.862, 5.297, 7.635], [-3.11, 0.176, 7.635], [-3.11, 5.297, 7.635], [-12.614, 5.297, 7.635], [-12.614, 0.176, 7.635], [-8.772, 2.736, 7.635], [-8.772, -2.384, 7.635], [-4.019, 2.736, 7.635], [-4.019, 7.857, 7.635], [-13.524, -2.384, 7.635], [-13.524, 2.736, 7.635], [-5.49, 1.002, 8.912], [-5.49, 6.122, 8.912], [-0.738, 1.002, 8.912], [-0.738, 6.122, 8.912], [-10.242, 6.122, 8.912], [-10.242, 1.002, 8.912], [-6.391, 3.562, 8.912], [-6.391, -1.558, 8.912], [-1.639, 3.562, 8.912], [-1.639, 8.683, 8.912], [-11.143, -1.558, 8.912], [-11.143, 3.562, 8.912], [-9.502, 2.791, 9.304], [-9.502, -2.33, 9.304], [-4.75, 2.791, 9.304], [-4.75, 7.911, 9.304], [-14.254, -2.33, 9.304], [-14.254, 2.791, 9.304], [-7.13, 0.23, 9.304], [-7.13, 5.351, 9.304], [-2.378, 0.23, 9.304], [-2.378, 5.351, 9.304], [-11.882, 5.351, 9.304], [-11.882, 0.23, 9.304], [-8.048, 1.672, 9.998], [-8.048, 6.793, 9.998], [-3.296, 1.672, 9.998], [-3.296, 6.793, 9.998], [-12.8, -3.448, 9.998], [-12.8, 1.672, 9.998], [-8.584, 4.233, 9.998], [-8.584, -0.888, 9.998], [-3.832, 4.233, 9.998], [-3.832, -0.888, 9.998], [-13.336, -0.888, 9.998], [-13.336, 4.233, 9.998], [-9.504, 0.555, 10.678], [-9.502, 5.676, 10.677], [-4.75, 0.558, 10.711], [-4.745, 5.674, 10.693], [-14.258, -4.564, 10.706], [-14.259, 0.552, 10.679], [-7.125, 3.112, 10.701], [-7.128, -2.004, 10.694], [-2.38, 3.106, 10.714], [-2.382, 8.238, 10.704], [-11.884, -2.014, 10.689], [-11.884, 3.119, 10.682], [-5.483, 2.346, 11.089], [-5.48, 7.466, 11.075], [-0.734, 2.339, 11.087], [-0.736, 7.466, 11.069], [-10.235, -2.776, 11.056], [-10.239, 2.355, 11.045], [-6.384, 4.898, 11.078], [-6.394, -0.21, 11.074], [-1.634, 4.892, 11.08], [-1.647, -0.214, 11.083], [-11.145, -0.218, 11.044], [-11.149, 4.912, 11.054], [-7.843, 3.185, 12.404], [-7.843, -1.916, 12.376], [-3.088, 3.176, 12.427], [-3.092, 8.307, 12.405], [-12.612, -1.934, 12.375], [-12.607, 3.203, 12.376], [-8.788, 0.653, 12.37], [-8.758, 5.739, 12.345], [-4.049, 0.624, 12.421], [-4.0, 5.731, 12.378], [-13.538, -4.501, 12.406], [-13.521, 0.633, 12.359], [-7.126, 4.977, 12.781], [-7.164, -0.136, 12.777], [-2.347, 4.942, 12.795], [-2.386, -0.135, 12.8], [-11.885, -0.168, 12.731], [-11.88, 5.006, 12.752], [-9.502, 2.447, 12.732], [-9.482, -2.669, 12.746], [-4.757, 2.42, 12.813], [-4.757, 7.59, 12.778], [0.02, 2.414, 12.802], [0.01, 7.576, 12.761], [-5.69, 3.866, 13.579], [-5.724, -1.258, 13.545], [-0.899, 3.858, 13.584], [-0.916, 8.974, 13.543], [-10.439, -1.248, 13.448], [-10.417, 3.884, 13.466], [-6.254, 1.303, 13.566], [-6.193, 6.413, 13.528], [-1.429, 1.286, 13.572], [-1.412, 6.395, 13.527], [-10.944, -3.818, 13.49], [-10.98, 1.308, 13.423], [-7.243, 2.763, 14.239], [-7.186, -2.353, 14.231], [-2.399, 2.735, 14.307], [-2.36, 7.856, 14.228], [-11.839, -2.319, 14.242], [-11.873, 2.767, 14.125], [-9.561, 0.249, 14.107], [-9.442, 5.38, 14.072], [-4.79, 0.204, 14.236], [-4.683, 5.356, 14.069], [-14.196, -4.925, 14.234], [-14.14, 0.236, 14.071], [-7.932, 4.49, 14.511], [-8.002, -0.61, 14.483], [-3.158, 4.477, 14.527], [-3.154, -0.637, 14.503], [-12.586, -0.607, 14.489], [-12.549, 4.496, 14.502], [-8.878, 1.957, 14.516], [-8.777, 7.065, 14.423], [-4.029, 1.916, 14.525], [-3.987, 7.048, 14.461], [-13.41, -3.214, 14.5], [-13.436, 1.921, 14.486], [-1.623, 17.596, 16.724], [-13.282, 7.175, 16.661], [-7.088, 7.356, 16.817], [-4.51, 12.503, 16.66], [-10.236, 12.777, 16.392], [-4.34, 6.979, 16.618], [-1.726, 12.343, 16.77], [-10.405, 7.42, 16.577], [-7.27, 12.415, 16.889], [-13.054, 12.284, 16.698], [-2.74, 14.991, 16.676], [-0.25, 9.814, 16.78], [-8.781, 15.2, 16.671], [-5.598, 9.907, 16.732], [-10.96, 10.162, 16.435], [-2.914, 9.812, 16.646], [-0.051, 14.852, 16.886], [-8.355, 9.713, 16.672], [-5.943, 14.899, 16.82], [-11.632, 4.877, 16.578], [-1.5, 10.676, 19.074], [-12.822, 10.579, 18.949], [-7.238, 10.601, 19.016], [-4.358, 15.816, 18.942], [-10.044, 5.558, 18.966], [-4.316, 10.74, 19.007], [-1.517, 15.822, 19.003], [-10.035, 10.723, 18.934], [-7.236, 5.539, 19.007], [-12.86, 5.525, 18.954], [-3.025, 8.146, 18.977], [-0.054, 13.173, 19.041], [-8.734, 8.093, 18.978], [-5.718, 13.219, 19.023], [-11.483, 13.224, 18.794], [-2.946, 13.284, 18.958], [-0.072, 8.081, 18.998], [-8.707, 13.269, 18.975], [-5.754, 8.145, 18.98], [-11.512, 8.114, 18.861], [-4.352, 8.981, 21.232], [-1.501, 14.101, 21.232], [-10.055, 8.981, 21.232], [-7.204, 14.101, 21.232], [-12.906, 3.86, 21.232], [-1.501, 8.981, 21.232], [-12.906, 8.981, 21.232], [-7.204, 8.981, 21.232], [-4.352, 14.101, 21.232], [-10.055, 14.101, 21.232], [-2.927, 11.541, 21.232], [-0.076, 16.662, 21.232], [-8.629, 11.541, 21.232], [-5.778, 6.42, 21.232], [-11.48, 6.42, 21.232], [-2.927, 16.662, 21.232], [-0.075, 11.541, 21.232], [-8.629, 6.421, 21.232], [-5.778, 11.541, 21.232], [-11.48, 11.541, 21.232], [-1.501, 17.515, 23.547], [-12.906, 7.274, 23.547], [-7.204, 7.274, 23.547], [-4.352, 12.394, 23.547], [-10.055, 12.394, 23.547], [-4.352, 7.274, 23.547], [-1.501, 12.394, 23.547], [-10.055, 7.274, 23.547], [-7.204, 12.394, 23.547], [-12.906, 12.394, 23.547], [-2.927, 14.955, 23.547], [-0.076, 9.834, 23.547], [-8.629, 14.955, 23.547], [-5.778, 9.834, 23.547], [-11.48, 9.834, 23.547], [-2.927, 9.834, 23.547], [-0.075, 14.955, 23.547], [-8.629, 9.834, 23.547], [-5.778, 14.955, 23.547], [-11.48, 4.714, 23.547]]}, "run_times": ["search of a film's placings with PET-MAD (260 atoms): 386 s on 16 vCPUs (AMD EPYC).", "r²SCAN+rVV10 relaxation of a slab, 5 runs (80 to 260 atoms): 128 to 1,930 s each on 16 vCPUs (AMD EPYC, Intel Xeon).", "r²SCAN+rVV10 levels of a slab (260 atoms): 210 s on 16 vCPUs (AMD EPYC)."]}